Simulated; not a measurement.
{"formula": "Ca2CoIr2", "space_group": "Immm", "property": "altermagnetism and spin splitting", "method": {"name": "r²SCAN", "program": "dft", "known_error": "Its classing of a given order agreed with a second analysis for all 137 antiferromagnets in our tests, so it is as sure as the calculated order and structure."}, "notes": ["The values leave out spin–orbit coupling.", "The remaining notes are on the crystal's structure and ground state.", "r²SCAN puts the magnetic metals Cr, Fe and Co too low in energy beside many of their compounds, so one that has been made can seem unstable, most of all where that element is among its competing phases.", "r²SCAN can give a metal moments that are too large, or that the real one lacks, and can choose the wrong order."], "values": {"is_altermagnet": false, "largest_spin_moment_within_a_sphere_μB": 1.92}, "structure": {"cell": {"a": 4.249, "b": 5.148, "c": 9.133}, "sites": [["Ca", "4i", 0, 0, 0.303], ["Co", "2b", 0, 0.5, 0.5], ["Ir", "4g", 0, 0.26, 0]], "relaxed_in": "r²SCAN", "starting_structure": "a calculated one from the Alexandria database"}, "ground_state": {"method": "r²SCAN", "program": "dft", "energy_above_hull_meV_per_atom": 5, "magnetic_order": "antiferromagnetic"}, "notes_on_the_results": {"notes": ["In the calculated order, spins are opposed in all of the Co–Co pairs at 4.25 Å and in all at 5.15 Å. The real crystal's pattern can be another.", "It isn't an altermagnet, since a translation takes one spin's atoms to the other's, which makes the two spins' bands the same at every k-point. None of the orders that were searched is one."]}}